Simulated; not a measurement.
{"formula": "Cs2RuBr6", "space_group": "Fm-3m", "property": "refractive index and optical absorption", "method": {"name": "r²SCAN+rVV10 by independent particles, moved to HSE06's gap, without excitons, local fields, phonons or spin–orbit coupling", "program": "dft", "known_error": "We have no test on magnets, and in our tests on 54 other crystals with direct gaps over 1.2 eV, it missed the refractive index measured below the gap by 3% on average."}, "notes": ["The onsets share the error of HSE06's gap. In our one test on a magnet of a 4d or 5d metal HSE06's gap was about 2 eV wider than the measured one, and in 44 magnetic insulators of 3d metals it missed by 0.7 eV on average.", "The remaining notes are on the crystal's structure and ground state.", "Without a U, the gap in r²SCAN+rVV10 of a compound with moments on an open d shell can be several times too narrow.", "r²SCAN+rVV10 can choose the wrong magnetic order, or give one to a crystal that really has none."], "caution": "Some of these results are doubtful; see the notes after them.", "values": {"refractive_index_at_long_wavelengths": 2.11, "electronic_permittivity": 4.44, "refractive_index_at_589_nm": 2.19, "abbe_number": null, "onset_of_direct_absorption_at_1_per_μm_eV": 1.8, "onset_above_band_gap_eV": 0.22, "onset_of_direct_absorption_at_10_per_μm_eV": 1.88, "direct_absorption_at_589_nm_per_μm": 0, "efficiency_of_an_ideal_solar_cell_0.5_μm_thick_by_direct_absorption_percent": 16.3}, "structure": {"cell": {"a": 10.572}, "sites": [["Cs", "8c", 0.25, 0.25, 0.25], ["Ru", "4a", 0, 0, 0], ["Br", "24e", 0.2365, 0, 0]], "relaxed_in": "r²SCAN+rVV10", "starting_structure": "a calculated one, made by putting other elements into a structure from the Materials Project or the Crystallography Open Database and relaxing it with the learned potential PET-OMat"}, "ground_state": {"method": "r²SCAN+rVV10", "program": "dft", "energy_above_hull_meV_per_atom": 0, "magnetic_order": "antiferromagnetic"}, "notes_on_the_results": {"notes": ["Every transition is moved up by 1.28 eV, which makes the least direct gap 1.59 eV, as in HSE06. That is also its band gap.", "The transition across r²SCAN+rVV10's least direct gap is forbidden or nearly so: its Kane energy 2|p|²/m is under 0.01 eV. No transition at that point up to 3.0 eV higher has a mean Kane energy of 1 eV.", "Some polarisation reaches 1 per μm at 1.79 eV, and each has done so by 2.35 eV. But they don't all reach it at once until 2.59 eV.", "Up to 9 eV, the mean ε₂, smoothed by 0.1 eV, has peaks of 1.2 at 1.9 eV, 3.6 at 2.8 eV, 3.8 at 4.7 eV and 3.6 at 6.0 eV.", "The mean index rises by 0.0756 from 656 to 486 nm, for an Abbe number of 15.8, which doesn't count, since the crystal absorbs at or near those wavelengths.", "Sunlight (AM1.5G) offers 26.0 mA/cm² above the band gap of 1.59 eV, of which a film 500 nm thick on a mirror, with no reflection at its front, absorbs 13.9. With only the radiative loss of a perfect absorber with that gap, a film's efficiency would be 16.3%. That is as uncertain as the absorption near the edge.", "The shift exceeds the gap that it corrects, so the strength of the absorption near the edge is uncertain. Where that absorption is strong, the index is uncertain too, even at long wavelengths. In a magnet one shift for all transitions is crude, and those within an ion's own shell, which colour many such crystals, are missing. Its magnetic order, with its orbitals, has less symmetry than the given structure, and so adds to any difference between polarisations. Domains, or warmth, would average that part out.", "The order of its spins splits polarisations that the given structure makes alike, so the spread of the onsets is unsure, and the birefringence may owe something to that order.", "The remaining notes are on the crystal's structure and ground state.", "A distortion to a lower symmetry strains the crystal by up to 1.3% and shifts atoms by up to 0.02 Å, which is averaged out in the structure that is given.", "The ground state leaves out spin–orbit coupling, which is strong on Ru, and can change or remove the moments, and with them the order and any gap."]}, "run_times": {"this_property": ["HSE06 single point with band energies (18 atoms, 15 k-points, bands at 5 k-points, spin-polarised): 91 s on 16 vCPUs (Intel Xeon).", "r²SCAN+rVV10 single point with independent-particle optics (18 atoms, 64 k-points, 188 bands, k·p interpolation between the k-points, spin-polarised): 1.8 min on 16 vCPUs (Intel Xeon).", "r²SCAN+rVV10 single point with independent-particle optics (18 atoms, 64 k-points, 1 k-point for the optics, 34 empty bands, spin-polarised): 98 s on 16 vCPUs (Intel Xeon).", "Together these used 80 vCPU-minutes."]}}